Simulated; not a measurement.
{"formula": "ScTeSe", "space_group": "Cmcm", "property": "Bader charges", "method": {"name": "r²SCAN+rVV10, with Bader's analysis of the density", "program": "our DFT code", "known_error": "In our tests on over 100 crystals, our DFT code's and VASP's mean charges of an element differed by 0.01 e in the median, and by about 0.3 e at most, in perchlorates, where our DFT code's match a calculation with all the electrons."}, "notes": ["A Bader charge is not an oxidation state: in a salt it's usually smaller, and in an alloy it also counts how the atoms share the space.", "Our own script averages the atoms' charges, and gives any maximum of the density on a bond between two like atoms of a non-metal or metalloid to those atoms.", "Electrons between the atoms, as in an electride, count as an atom's unless the density has a maximum there.", "The values leave out spin–orbit coupling."], "values": {"mean_charges_e": {"Sc": 1.74, "Te": -0.49, "Se": -1.25}, "mean_basin_volumes_Å3": {"Sc": 11.3, "Te": 35.9, "Se": 32.2}}, "structure": {"cell": {"a": 4.023, "b": 14.558, "c": 5.429}, "sites": [["Sc", "4c", 0, 0.1854, 0.25], ["Te", "4c", 0, 0.5355, 0.25], ["Se", "4c", 0, 0.81, 0.25]], "relaxed_in": "r²SCAN+rVV10", "starting_structure": "a calculated one from the Alexandria database"}, "ground_state": {"method": "r²SCAN+rVV10", "program": "our DFT code", "energy_above_hull_meV_per_atom": 68, "magnetic_order": "none"}, "run_times": {"this_property": ["Our DFT code, r²SCAN+rVV10 single point with Bader charges (6 atoms, 576 k-points): 29 s on 4 vCPUs (AMD EPYC)."]}}